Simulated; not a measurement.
{"formula": "Fe2NbTe3", "space_group": "P2_1/m", "property": "magnetic moments under pressure", "method": {"name": "r²SCAN+rVV10, from cells of slightly less and more volume with the shape and atoms relaxed, at 0 K", "program": "dft", "known_error": "In our tests of r²SCAN on three strongly magnetic metals, the net moment's fall with pressure was within 12% of the measured one in two of them, but three times too small in YFe₂, and in 29 crystals whose d ln m/d ln V was 1 or more, another meta-GGA found no magnetic order in half, and typically differed by a factor of two in the rest."}, "notes": ["Its molecules, chains or layers are only weakly bound to one another, so the modulus, and any slope per GPa, is rough.", "The values leave out spin–orbit coupling.", "The remaining notes are on the crystal's structure and ground state.", "r²SCAN+rVV10 can give a metal moments that are too large, or that the real one lacks, and can choose the wrong order.", "r²SCAN puts the magnetic metals Cr, Fe and Co too low in energy beside many of their compounds, so this crystal's energy above the hull may be too high."], "caution": "The crystal's structure or ground state is in some doubt; see the notes after the results.", "structure": {"cell": {"a": 7.885, "b": 3.692, "c": 10.427, "beta": 107.5}, "sites": [["Fe", "2e", 0.0354, 0.25, 0.4404], ["Fe", "2e", 0.5891, 0.25, 0.0853], ["Nb", "2e", 0.2381, 0.25, 0.7101], ["Te", "2e", 0.5982, 0.25, 0.8349], ["Te", "2e", 0.7133, 0.25, 0.49], ["Te", "2e", 0.939, 0.25, 0.1734]], "relaxed_in": "r²SCAN+rVV10", "starting_structure": "a calculated one from the Alexandria database"}, "values": {"log_moment_slope_with_log_volume": 0.45, "hydrostatic_bulk_modulus_GPa": 26.7}, "ground_state": {"method": "r²SCAN+rVV10", "program": "dft", "energy_above_hull_meV_per_atom": 21, "magnetic_order": "ferrimagnetic", "kind_of_order_is_decided_in_this_method": false}, "notes_on_the_results": {"notes": ["With 2% less and more volume (steps of 0.02 in ln V), and the shape and atoms relaxed, in the same magnetic order, the pressure changes by +0.59 and −0.48 GPa, which is a bulk modulus of 26.7 GPa. Each 1% of volume changes a by 0.53%, b by 0.21% and c by 0.41%, and the angles too.", "The integral of the spin density's size, which is 1.14 μB per atom, changes by −0.91% when squeezed and by +0.89% when stretched, so d ln m/d ln V is 0.45. The net moment changes by −0.006 and +0.006 μB per formula unit.", "The remaining notes are on the crystal's structure and ground state.", "The magnetic order is undecided, since the lowest states are too close to rank with confidence."]}, "run_times": {"this_property": ["r²SCAN+rVV10 relaxation in a fixed cell, 7 runs (12 atoms, 320 k-points, spin-polarised): from 53 s (4 steps) to 3.7 min (5 steps) on 16 vCPUs, summing to 15 min."]}}